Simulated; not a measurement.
{"formula": "CuPd2Se2", "space_group": "Ibam", "property": "orbital make-up of the electronic states", "method": {"name": "r²SCAN, with Löwdin's projections of the states", "program": "our DFT code", "known_error": "In our tests on 61 crystals, our DFT code and VASP agreed within 0.05 eV on a centre and 1 point on a share nine times in ten, but another choice of orbitals often changes a share by 10 to 60% of itself, and typically moves a centre by 0.1 eV, or by 0.3 for an early metal's d and 0.7 for a metal's p."}, "notes": ["Our DFT code projects the states on free atoms' orbitals, made orthogonal by Löwdin's method, and our own script averages over energy, so counts and shares are approximate.", "A shell's centre is the mean energy of the middle 80% of its filled states, over all its element's atoms, and its marks are the means around their 10% and 90% points. Its count includes its share of the bonds, so a formally empty shell has one too.", "Energies are from the Fermi level, and states are counted down to −12 eV, or −17 for Se 4p. A shell may have gaps between its marks, so its centre is a mean and needn't be a level. Weight in a distant band can pull a mark far out, and the centre too.", "Densities of states are of both spins, and are converged to about 5%, except beside narrow peaks and in dips. Those at the Fermi level are averaged over about 0.1 eV, so beside a steep edge they take in its tail.", "The rest of the states lies in shells that aren't named, such as most elements' outer s, or in no orbital, as between the atoms. Most metals' empty p shells aren't projected on, so their neighbours' counts and shares take in part of that weight.", "These states are calculated without spin–orbit coupling, which would split Se 4p."], "structure": {"cell": {"a": 6.232, "b": 10.969, "c": 4.904}, "sites": [["Cu", "4a", 0, 0, 0.25], ["Pd", "8j", 0.1298, 0.388, 0], ["Se", "8j", 0.2312, 0.147, 0]], "relaxed_in": "r²SCAN", "starting_structure": "a calculated one from the Alexandria database"}, "values": {"filled_shells": {"Cu 3d": {"electrons_per_atom": 9.7, "centre_eV": -3.27, "lower_mark_eV": -4.9, "upper_mark_eV": -2.0}, "Pd 4d": {"electrons_per_atom": 9.2, "centre_eV": -2.97, "lower_mark_eV": -5.3, "upper_mark_eV": -1.4}, "Se 4p": {"electrons_per_atom": 4.4, "centre_eV": -4.58, "lower_mark_eV": -6.7, "upper_mark_eV": -0.9}}, "states_at_the_fermi_level_per_eV_per_atom": 0.81, "mean_states_per_eV_per_atom_in_ranges_from_the_fermi_level": {"−1.5 to 0 eV": 0.53, "−0.3 to 0 eV": 0.63, "0 to 0.3 eV": 0.72, "0 to 1.5 eV": 0.4}, "shares_at_the_fermi_level_percent": {"Se 4p": 44, "Pd 4d": 43, "Cu 3d": 7, "the rest": 6}, "states_at_the_fermi_level_per_eV_per_atom_of_its_element": {"Cu 3d": 0.28, "Pd 4d": 0.86, "Se 4p": 0.89}}, "ground_state": {"method": "r²SCAN", "program": "our DFT code", "energy_above_hull_meV_per_atom": 120, "magnetic_order": "none"}, "notes_on_the_results": {"notes": ["Within 1.5 eV of the Fermi level the density of states, per eV and atom and averaged over about 0.1 eV, is highest (0.83) at +0.05 eV. It stays above half of that from −0.42 to +0.83 eV. Within 1.5 eV of the Fermi level it is lowest (0.009) at +1.35 eV."]}, "run_times": {"this_property": ["Our DFT code, r²SCAN single point with density of states (10 atoms, 8×8×8 k-mesh, 15×15×15 k-mesh for the density of states): 31 s on 16 vCPUs (AMD EPYC)."]}}